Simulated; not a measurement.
{"formula": "Cu2GeS3", "space_group": "Imm2", "property": "Raman spectrum", "method": {"name": "harmonic modes at Γ, from force constants by perturbation theory in r²SCAN", "program": "The DFT code, with our own scripts for the modes and their symmetries", "known_error": "In our tests on 8 metals, half of 23 measured Raman lines were met within 2.1%, but three were 13 to 15% off."}, "notes": ["Only a few kinds of bond are examined in naming a mode's motion, so it may also stretch others.", "The lines' areas aren't calculated.", "The k-points can move a metal's low modes far: in our tests a denser mesh raised one by half in one metal, and made a large imaginary one real in another.", "The remaining notes are on the crystal's structure and ground state.", "r²SCAN puts Cu's and Ag's filled d levels too high, so such a compound's gap is typically 0.6 to 1.1 eV too narrow, and can close."], "caution": "Some of these results are doubtful; see the notes after them.", "structure": {"cell": {"a": 3.748, "b": 11.105, "c": 5.277}, "sites": [["Cu", "4d", 0, 0.3334, 0], ["Ge", "2a", 0, 0, 0.0304], ["S", "2b", 0, 0.5, 0.2591], ["S", "4d", 0, 0.1678, 0.2562]], "relaxed_in": "r²SCAN", "starting_structure": "a calculated one from the Materials Project"}, "values": {"lines_allowed_by_symmetry": 15, "strongest_line_cm-1": null, "strongest_line_percent_of_area": null, "strongest_line_efficiency_1e-9_per_cm_per_sr": null, "total_efficiency_1e-9_per_cm_per_sr": null, "lines": [{"frequency_cm-1": 68, "symmetry": "A2", "kinetic_energy_and_motion": "Cu 81%, S 19%"}, {"frequency_cm-1": 96, "symmetry": "B1", "kinetic_energy_and_motion": "Ge 51%, Cu 31%, S 18%"}, {"frequency_cm-1": 103, "symmetry": "B2", "kinetic_energy_and_motion": "Cu 75%, Ge 16%"}, {"frequency_cm-1": 110, "symmetry": "A1", "kinetic_energy_and_motion": "Cu 86%"}, {"frequency_cm-1": 153, "symmetry": "A1", "kinetic_energy_and_motion": "Cu 58%, Ge 29%"}, {"frequency_cm-1": 159, "symmetry": "B2", "kinetic_energy_and_motion": "Cu 70%, Ge 19%"}, {"frequency_cm-1": 239, "symmetry": "B1", "kinetic_energy_and_motion": "S 68%, Ge 21%; stretches Ge–S"}, {"frequency_cm-1": 256, "symmetry": "B2", "kinetic_energy_and_motion": "S 79%; stretches Cu–S"}, {"frequency_cm-1": 270, "symmetry": "B1", "kinetic_energy_and_motion": "S 81%; stretches Cu–S"}, {"frequency_cm-1": 275, "symmetry": "A1", "kinetic_energy_and_motion": "S 71%, Ge 17%; stretches Cu–S"}, {"frequency_cm-1": 277, "symmetry": "A2", "kinetic_energy_and_motion": "S 81%, Cu 19%; stretches Cu–S"}, {"frequency_cm-1": 278, "symmetry": "B2", "kinetic_energy_and_motion": "S 98%; stretches Cu–S"}, {"frequency_cm-1": 313, "symmetry": "A1", "kinetic_energy_and_motion": "S 96%; stretches Ge–S and Cu–S"}, {"frequency_cm-1": 376, "symmetry": "A1", "kinetic_energy_and_motion": "S 80%, Ge 19%; stretches Ge–S"}, {"frequency_cm-1": 397, "symmetry": "B2", "kinetic_energy_and_motion": "S 70%, Ge 30%; stretches Ge–S"}], "optical_modes_by_where_symmetry_allows_them": {"Raman": "2A2", "Raman and infrared": "5A1 + 3B1 + 5B2"}}, "ground_state": {"method": "r²SCAN", "program": "dft", "energy_above_hull_meV_per_atom": 11, "magnetic_order": "none"}, "notes_on_the_results": {"notes": ["In r²SCAN the crystal has no gap, so any laser would be in resonance.", "A separate calculation of its harmonic spectrum, by frozen waves, found no imaginary mode at its own wavevectors."]}, "run_times": {"this_property": ["r²SCAN DFPT Γ-point phonons with their ground state (6 atoms, 960 k-points): 9.1 min on 16 vCPUs (AMD EPYC)."]}}